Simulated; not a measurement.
{"formula": "In2AlF9", "space_group": "P321", "property": "piezoelectric response", "method": {"name": "r²SCAN, from the Berry phases and stresses of strained cells, the Born charges and the vibrations at Γ, at 0 K", "program": "dft", "known_error": "In our tests of r²SCAN on three crystals like wurtzite, d₃₃ was 2 to 20% from the measured one, and a soft crystal's coefficients, or those whose electrons' and atoms' parts largely cancel, can be much further off."}, "notes": ["The coefficients are the independent ones of one domain, in Voigt's notation, with x along a and y in the plane of a and b. e is for a held strain, and d for a free crystal. Both change sign in the inverted crystal.", "The remaining notes are on the crystal's structure and ground state.", "The gap of a halide in r²SCAN is typically 25 to 35% too narrow, by our tests."], "values": {"largest_longitudinal_e_C_per_m2": 0.28, "largest_longitudinal_d_pC_per_N": 3.6, "largest_shear_d_pC_per_N": 7.2, "size_of_hydrostatic_d_pC_per_N": 0.0, "largest_longitudinal_g_mV_m_per_N": 67.8, "largest_thickness_coupling_k2_percent": null, "largest_shear_thickness_coupling_k2_percent": 3.2, "largest_clamped_film_e31f_C_per_m2": 0.34, "largest_harvesting_figure_GPa": 2.2, "e_C_per_m2": {"e11": -0.28, "e14": 0.19}, "d_pC_per_N": {"d11": -3.6, "d14": -1.3}, "elastic_constants_GPa": {"C11": 102, "C12": 9.5, "C13": 67.3, "C33": 130, "C44": 81.0, "C14": -41.0}}, "structure": {"cell": {"a": 5.542, "c": 6.933}, "sites": [["In", "2d", "1/3", "2/3", 0.3164], ["Al", "1a", 0, 0, 0], ["F", "3f", 0.5434, 0, 0.5], ["F", "6g", 0.1501, 0.3089, 0.1491]], "relaxed_in": "r²SCAN", "starting_structure": "a calculated one, made by putting other elements into a structure from the Materials Project or the Crystallography Open Database and relaxing it with the learned potential PET-OMat"}, "ground_state": {"method": "r²SCAN", "program": "dft", "energy_above_hull_meV_per_atom": 27, "magnetic_order": "none"}, "notes_on_the_results": {"notes": ["The longitudinal e is largest in size along a, at −0.28 C/m². Of that, +0.02 comes from the electrons with the atoms held, and −0.30 from the atoms' shifts, to which the vibration at 68 cm⁻¹ (98% F, by kinetic energy) gives −0.18.", "The coupling k² of a plate's longitudinal thickness vibration is too unsure to count as a result, since a strain or a vibration is so soft that a small error in its stiffness would change it by more than a quarter. A shear thickness vibration's k² is up to 3.2%, with the normal along (x, y, z) = (0.00, 0.99, 0.12). Its motion is along (x, y, z) = (1.00, 0.00, 0.00), with an e of 0.25 C/m² in size and a stiffness at zero field of 37.1 GPa. The static permittivity along that normal is 5.7.", "In a film that its substrate holds in the plane, the transverse coefficient e₃₁,f, which is the charge on its faces for a stretch in the plane, is up to 0.34 C/m² in size, with the film's normal along a. With that normal, e₃₁,f is +0.34 C/m² for a stretch along (x, y, z) = (0.00, 0.90, 0.44), against +0.15 for one across that. Of the +0.34, −0.01 comes from the electrons with the atoms held, and +0.35 from the atoms' shifts, to which the vibration at 68 cm⁻¹ (98% F, by kinetic energy) gives +0.21. The harvesting figure e₃₁,f²/ε is up to 2.2 GPa, with the normal along a, where the film's relative permittivity is 5.8.", "In size, the largest longitudinal d is 3.6 pC/N, along a. The largest voltage coefficient g of a plate with electrodes on its faces, which is d over the free crystal's permittivity, both along its normal, is 67.8 mV m/N, along a. The largest shear coefficient of any cut is 7.2 pC/N in size, with the field along (x, y, z) = (0.00, 1.00, 0.09), and the shear in a plane that contains the field. The crystal isn't polar, so an equal pressure on all sides gives no polarisation.", "Those oversensitive figures came out as follows: the longitudinal k² 1.4%."]}, "run_times": {"this_property": ["r²SCAN DFPT Γ-point phonons, permittivity and Born charges with their ground state (12 atoms, 4×4×4 k-mesh, further k-points of its own for the field's response): 24 s on 16 vCPUs (AMD EPYC).", "r²SCAN single point with Berry-phase polarisation, 5 runs (12 atoms, 100 k-points): 7 to 17 s each on 4 vCPUs (AMD EPYC), summing to 55 s.", "Together these used 10 vCPU-minutes."]}}